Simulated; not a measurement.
{"formula": "FeRh", "space_group": "Pm-3m", "property": "surface energy and work function", "of": {"face": "(1 0 0)", "termination": "half a plane of Fe, with Rh at 1.50 Å beneath it as cut"}, "method": {"name": "r²SCAN on a slab", "program": "dft", "known_error": "In our r²SCAN tests on four faces of Fe and Ni, work functions were 0.25 to 1.0 eV too low, and Fe's mean surface energy matched measurement; other magnets' are untested."}, "notes": ["The slab was started in the crystal's magnetic order, and no other was tried at the face.", "The surface stress is rough: in our test on one face of a metal, it went from 0.8 to 1.9 N/m with the mesh and the thickness.", "The moments are sizes, for each element's outermost atoms, however deep those lie. Each is within a sphere whose radius is about 0.4 of its atom's shortest bond, so a change in that bond at the face changes the value by that alone.", "The cut leaves half of one plane on each side, and a face that ends in a whole plane can have very different values.", "The cut breaks 44.7 Fe–Rh (2.59 Å), 22.3 Fe–Fe (2.99 Å) and 11.2 Rh–Rh (2.99 Å) bonds per nm², for the two new faces together.", "The slab is bare and stoichiometric. A learned potential (PET-OMat) chose its cut and starting positions, from which r²SCAN relaxed it. A reconstruction may have been missed, and no other thickness was tried.", "The remaining notes are on the crystal's structure and ground state.", "r²SCAN can give a metal moments that are too large, or that the real one lacks, and can choose the wrong order."], "caution": "The crystal's structure or ground state is in some doubt; see the notes after the results.", "values": {"surface_energy_J_per_m2": 2.59, "work_function_eV": 4.02, "tensile_surface_stress_averaged_over_directions_N_per_m": 2.8, "outer_atoms_move_out_from_slab_middle_A": {"Fe": -0.13}, "moment_within_spheres_of_topmost_atoms_μB": {"Fe": 3.46, "Rh": 1.08}, "their_moment_within_spheres_in_the_crystal_μB": {"Fe": 3.43, "Rh": 1.1}}, "structure": {"cell": {"a": 2.992}, "sites": [["Fe", "1a", 0, 0, 0], ["Rh", "1b", 0.5, 0.5, 0.5]], "relaxed_in": "r²SCAN", "starting_structure": "a measured one from the Crystallography Open Database", "slab": {"atoms": 20, "thickness_A": 15.0, "surface_cell": {"a": 2.99, "b": 5.98, "gamma": 90.0}}}, "ground_state": {"method": "r²SCAN", "program": "dft", "energy_above_hull_meV_per_atom": 0, "magnetic_order": "ferromagnetic"}, "notes_on_the_results": {"notes": ["Another cut of this face gives 2.5 J/m², as the mean of its two sides.", "The remaining notes are on the crystal's structure and ground state.", "The ground state leaves out spin–orbit coupling, which is strong on Rh, and can change or remove the moments, and with them the order and any gap."]}, "run_times": {"this_property": ["The learned potential PET-OMat, first guess at the structure, which DFT may not use (2 atoms): 7 s on 4 vCPUs (AMD EPYC).", "The learned potential PET-OMat, screening and relaxations of candidate slabs, 3 runs (at most 96 atoms): from 21 s (1 face) to 42 s (7 faces) on 16 vCPUs, summing to 84 s.", "r²SCAN relaxation in a fixed cell, 2 runs (14 atoms, spin-polarised, cell with vacuum): 48 s (81 k-points, 5 steps) and 83 s (117 k-points, 4 steps) on 4 vCPUs.", "r²SCAN relaxation in a fixed cell, 3 runs (spin-polarised, cell with vacuum): from 21 s (10 atoms, 169 k-points, 4 steps) to 72 s (20 atoms, 91 k-points, 5 steps) on 16 vCPUs (AMD EPYC), summing to 2.7 min.", "r²SCAN single point, 4 runs (spin-polarised, cell with vacuum): from 29 s (14 atoms, 247 k-points) to 86 s (28 atoms, 104 k-points) on 16 vCPUs (AMD EPYC), summing to 3.9 min.", "r²SCAN single point, 6 runs (spin-polarised): from 19 s (2 atoms, 7,942 k-points) to 1.9 min (4 atoms, 3,952 k-points) on 4 vCPUs (AMD EPYC), summing to 4.9 min.", "Together these used 2.6 vCPU-hours.", "These runs were for 5 cuts of its faces together."]}}